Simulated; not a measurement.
{"molecule": "GaCl2(NSi2H6)", "what": "The cross section and rate for the ionisation of dichloro(disilylamido)gallium by electrons, with its polarisability, in the gas", "formula": "H6Cl2GaNSi2", "ligands": {"NSi2H6": "disilylamido"}, "about": "Each species is calculated as one molecule in vacuum, in its lowest form found. Molecules are chosen to fill series, and some have never been made.", "series": ["The ions of MCl2(NSi2H6), in the gas", "The ions of GaCl2X, in the gas"], "method": {"structure": "The lowest form found of the neutral, a singlet, from starts that the learned potential OrbMol-v2 proposed. It was relaxed in ωB97X-D3(BJ), in PySCF.", "cross_section": "The binary-encounter-Bethe (BEB) model of Kim and Rudd (Phys. Rev. A 50, 3954), a formula with no fitted constant, on the binding and kinetic energies of Hartree–Fock orbitals from PySCF 2.15.1. Those are in def2-TZVP. The level with the largest share (98%) of the orbital that ωB97X-D3(BJ)'s ion lacks is moved to ωB97M-V's vertical ionisation energy, as is any that lies above that, and the others keep Hartree–Fock's energies, which are often too deep. The rates depend strongly on those levels, so they're rougher than the peak. It's the total over all the ions that a collision gives, but leaves out excitation followed by autoionisation. Orbitals of like energies are listed together. Atoms beyond Ne have that basis uncontracted, and SBKJC core potentials, after Huo and Kim (Chem. Phys. Lett. 319, 576). Ionisation from those cores is left out.", "on_G₀W₀'s_levels": "The same sum, on ωB97X-D3(BJ)'s orbitals in that basis, with their binding energies from PySCF's G₀W₀ (density-fitted, by analytic continuation), and with no level moved. Each estimates a band of the photoelectron spectrum, without spin–orbit coupling, though beyond about 20 eV a real band often breaks up into satellites. Levels that DFT puts deeper than 40 eV only keep DFT's energies, and are marked so. A level's make-up is Löwdin's, in the free atoms' orbitals.", "dipole_and_polarisability": "ωB97M-V without its VV10 term, in PySCF, with all electrons in x2c-TZVPPall and diffuse functions. The polarisability is the electronic part alone, from the dipole in small static fields."}, "checks_against_measurements": ["On 13 measured peak cross sections of main-group molecules (etchants, CO2 and halides of Si, Ga, Ge and Sn), BEB on Hartree–Fock's levels is off by a mean of 1.54 Å² (20.6%), and it misses the limits that were set beforehand (20% in values, 50% in their differences, and 85% of those with the right sign). Its mean signed error is -9.8%, and its largest is 3.71 Å². Its differences between related molecules are 38% off, and 10 of the 11 that are clearly not zero have the right sign. On those 13, BEB on G₀W₀'s levels is off by 22.7%, and misses the limits too. On 7 more (alcohols, oxides of nitrogen and C2H2), which are too few to judge, the two are off by 12.5% and 20.6%, or 16.1% and 19.5% with a rough value for SiMe4.", "The rates, and the cross sections away from the peak, aren't checked.", "On 240 measured photoelectron bands up to 20 eV, of 50 small closed-shell molecules with no metal (matched in order), G₀W₀ is off by a mean of 0.24 eV (1.6%) and at most 1.0 eV, which passes the limit of 3% that was set beforehand. On 58 measured first bands of closed shells, many with heavy atoms, G₀W₀ is off by a mean of 0.15 eV (1.3%) and at most 0.5 eV, which passes the limit of 3% that was set beforehand. Radicals' aren't checked.", "On 16 measured polarisabilities (of hydrides, halides, three metallocenes and OsO4), ωB97M-V is off by a mean of 0.31 Å³ (3.6%), which passes the limit of 6% that was set beforehand, as do its trends. It had no case like this one, so this counts as unchecked."], "vertical_ionisation_energy_eV": {"ωB97M-V": 10.05, "PBE0-D3(BJ)": 9.78, "r²SCAN-D4": 9.63, "B2GP-PLYP-D3(BJ)": 10.1, "CCSD(T)": 10.2}, "Hartree–Fock_orbitals_[binding_eV,kinetic_eV,electrons]": [[11.3, 33.0, 2, "moved to the ionisation energy"], [12.5, 24.0, 2], [12.7, 32.5, 2], [12.8, 24.3, 2], [13.2, 20.0, 6], [13.4, 17.0, 2], [13.9, 31.2, 2], [14.8, 20.7, 2], [15.1, 24.8, 4], [17.0, 24.0, 2], [19.3, 18.8, 2], [20.4, 15.7, 2], [29.4, 34.7, 4], [30.5, 68.7, 2], [34.0, 338.3, 10], [125.1, 166.7, 6], [181.0, 88.5, 2], [423.4, 601.9, 2]], "BEB_cross_section_Å²": {"12 eV": 0.254, "15 eV": 1.89, "20 eV": 6.3, "30 eV": 12.4, "50 eV": 17.0, "70 eV": 17.8, "100 eV": 17.2, "200 eV": 13.5, "500 eV": 7.93, "1000 eV": 4.84}, "its_peak": {"eV": 70, "Å²": 17.8}, "BEB_rate_coefficient_for_Maxwellian_electrons_m³_per_s": {"kT = 2 eV": {"value": 2.8e-16, "with_the_methods'_highest_and_lowest_ionisation_energies": [2.7e-16, 3.1e-16]}, "kT = 3 eV": {"value": 2.8e-15, "with_the_methods'_highest_and_lowest_ionisation_energies": [2.7e-15, 3e-15]}, "kT = 5 eV": {"value": 2.1e-14, "with_the_methods'_highest_and_lowest_ionisation_energies": [2.1e-14, 2.2e-14]}, "kT = 10 eV": {"value": 1.2e-13, "with_the_methods'_highest_and_lowest_ionisation_energies": [1.2e-13, 1.2e-13]}}, "on_G₀W₀'s_levels": {"G₀W₀_levels_[binding_eV,kinetic_eV,electrons,make-up]": [[10.5, 34.9, 2, "57% N 2p, 31% H 1s"], [11.8, 24.8, 2, "76% Cl 3p"], [12.0, 35.4, 2, "61% Cl 3p, 21% N 2p"], [12.1, 25.3, 2, "96% Cl 3p"], [12.5, 20.4, 4, "40% H 1s, 29% Cl 3p"], [12.6, 19.8, 2, "51% Cl 3p, 26% H 1s"], [12.8, 17.9, 2, "36% H 1s, 34% Cl 3p"], [13.0, 34.2, 2, "63% Cl 3p"], [13.8, 20.6, 2, "32% Si 3p, 30% N 2p"], [14.1, 25.8, 2, "29% N 2p, 23% Cl 3p"], [14.2, 24.1, 2, "37% Cl 3p"], [15.9, 24.4, 2, "31% Cl 3p"], [17.8, 21.5, 2, "31% H 1s, 28% Si 3s"], [18.7, 15.9, 2, "41% Si 3s, 29% H 1s"], [24.8, 101.0, 2, "63% Cl 3s, 22% Ga 3d"], [25.2, 120.1, 2, "40% Cl 3s, 26% Ga 3d"], [25.9, 156.6, 2, "37% Ga 3d, 25% Cl 3s"], [27.8, 264.3, 4, "76% Ga 3d"], [27.8, 353.6, 4, "100% Ga 3d"], [27.9, 218.5, 2, "59% Ga 3d, 24% N 2s"], [107.0, 165.5, 6, "100% Ga 3p", "DFT's"], [157.8, 87.8, 2, "99% Ga 3s", "DFT's"], [392.3, 601.4, 2, "100% N 1s", "DFT's"]], "BEB_cross_section_Å²": {"12 eV": 0.193, "15 eV": 2.61, "20 eV": 7.54, "30 eV": 14.0, "50 eV": 18.7, "70 eV": 19.4, "100 eV": 18.6, "200 eV": 14.6, "500 eV": 8.61, "1000 eV": 5.28}, "its_peak": {"eV": 68, "Å²": 19.4}, "BEB_rate_coefficient_for_Maxwellian_electrons_m³_per_s": {"kT = 2 eV": 3.4e-16, "kT = 3 eV": 3.4e-15, "kT = 5 eV": 2.5e-14, "kT = 10 eV": 1.4e-13}, "agreement": "Its first level, at 10.47 eV, is 4% above ωB97M-V's vertical ionisation energy. Its peak is 9% above that on Hartree–Fock's levels, and its rate at kT = 3 eV is 23% above theirs."}, "in_ωB97M-V": {"dipole_moment_D": 1.22, "mean_polarisability_Å³": 16.7}, "atoms_in_ωB97X-D3(BJ)_Å": "Ga 0.000 0.000 0.000; Cl -0.678 -0.859 -1.818; Cl 0.027 -1.204 1.737; Si 0.451 2.583 -1.565; N 0.521 1.733 -0.048; Si 1.089 2.581 1.357; H -0.935 2.635 -2.089; H 1.321 1.943 -2.580; H 0.931 3.964 -1.304; H 1.060 1.655 2.512; H 2.475 3.068 1.144; H 0.225 3.754 1.638", "run_times": ["ωB97X-D3(BJ) relaxations of a neutral species, with its vibrations, and its single points in four functionals and with spin–orbit coupling, and its ions at that structure, its Hartree–Fock orbitals and its dipole in small fields, in PySCF (12 atoms): 1,267 s on 8 vCPUs (AMD EPYC).", "ωB97X-D3(BJ) single points of a neutral and its cation, with the neutral's Hartree–Fock orbitals and G0W0 levels, in PySCF (12 atoms): 222 s on 4 vCPUs (Intel Xeon)."]}